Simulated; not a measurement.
{"formula": "Rb2AgTaS4", "space_group": "Fddd", "property": "spin–orbit splittings at the band edges", "method": {"name": "r²SCAN with spin–orbit coupling", "program": "dft", "known_error": "In our tests on 11 semiconductors with no atom heavier than tellurium, r²SCAN's split-off energies were typically 5% under the measured ones (in Carrier and Wei, arXiv:cond-mat/0403409), while its gaps are usually too narrow, and its spin splittings have had only one test against measurement (Sakano et al., arXiv:1205.3005)."}, "notes": ["The bands, and so the gap, were made self-consistent with spin–orbit coupling, with no atom moved.", "The crystal has an inversion, which with time reversal keeps every level twofold, so no band's spins are split.", "Coordinates of k are in the reciprocal axes of the conventional cell.", "The remaining notes are on the crystal's structure and ground state.", "r²SCAN+rVV10 puts Cu's and Ag's filled d levels too high, so such a compound's gap is typically 0.6 to 1.1 eV too narrow, and can close."], "values": {"r²SCAN_gap_without_the_coupling_eV": 2.83, "r²SCAN_gap_with_the_coupling_eV": 2.81, "valence_top_at": "near k = (0.5, 0, 0)", "conduction_bottom_at": "near k = (0.47, 0.01, 0.01)", "valence_spin_splitting_meV": 0, "valence_spin_splitting_coefficient_α_eV_Å": 0, "conduction_spin_splitting_meV": 0, "conduction_spin_splitting_coefficient_α_eV_Å": 0}, "structure": {"origin_choice": 2, "cell": {"a": 5.923, "b": 13.451, "c": 23.282}, "sites": [["Rb", "16g", 0.125, 0.125, 0.4443], ["Ag", "8a", 0.125, 0.125, 0.125], ["Ta", "8b", 0.125, 0.125, 0.625], ["S", "32h", 0.09, 0.274, 0.9322]], "relaxed_in": "r²SCAN+rVV10", "starting_structure": "a measured one from the Crystallography Open Database"}, "ground_state": {"method": "r²SCAN+rVV10", "program": "dft", "energy_above_hull_meV_per_atom": 0, "magnetic_order": "none"}, "notes_on_the_results": {"notes": ["Without the coupling, neither edge is a threefold level that lies clear of the other bands, so no split-off energy is given."]}, "run_times": {"this_property": ["r²SCAN single point, 2 runs (16 atoms): 15 s (20 k-points) and 28 s (120 k-points) on 4 vCPUs (AMD EPYC).", "r²SCAN single point with band energies, 3 runs (16 atoms, 20 k-points): from 8 s (bands at 46 k-points) to 14 s (bands at 36 k-points) on 16 vCPUs, summing to 33 s.", "r²SCAN+SOC single point with band energies (16 atoms, 20 k-points, with a search for the band edges over many further k-points): 37 s on 16 vCPUs (AMD EPYC).", "Together these used 22 vCPU-minutes."]}}